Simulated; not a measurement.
{"formula": "BaSr3Np2N6", "space_group": "C2/m", "property": "orbital make-up of the electronic states", "method": {"name": "r²SCAN, with Löwdin's projections of the states", "program": "our DFT code", "known_error": "In our tests on 61 crystals, our DFT code and VASP agreed within 0.05 eV on a centre and 1 point on a share nine times in ten, but another choice of orbitals often changes a share by 10 to 60% of itself, and typically moves a centre by 0.1 eV, or by 0.3 for an early metal's d and 0.7 for a metal's p."}, "notes": ["Our DFT code projects the states on free atoms' orbitals, made orthogonal by Löwdin's method, and our own script averages over energy, so counts and shares are approximate.", "A shell's centre is the mean energy of the middle 80% of its filled states, over all its element's atoms, and its marks are the means around their 10% and 90% points. Its count includes its share of the bonds, so a formally empty shell has one too.", "What a shell has below the lowest energy that is counted, as in the 2s bands of N, O and F, is left out, so its count can be short.", "Energies are from the valence-band top, and states are counted down to −12 eV, or −17 for Ba 5p. A shell may have gaps between its marks, so its centre is a mean and needn't be a level. Weight in a distant band can pull a mark far out, and the centre too.", "In reality the 5f states of Np are much changed by spin–orbit coupling and by correlation, which are left out, so their figures are only a rough guide.", "The shares of the highest filled and the lowest empty state are means over any states that are degenerate with them. Those within 0.3 eV can differ, since a flatter band nearby can outweigh that state.", "The rest of the states lies in shells that aren't named, such as most elements' outer s, or in no orbital, as between the atoms. Most metals' empty p shells aren't projected on, so their neighbours' counts and shares take in part of that weight.", "The empty d shells of Ba and Sr are projected on for the shares, and not for the counts.", "The d shells of Ba, Sr and Np are wide enough to take in part of the neighbours' states, so their weight in the filled states can be too high.", "These states are calculated without spin–orbit coupling, which would split Ba 5p.", "The remaining notes are on the crystal's structure and ground state.", "A partly filled 5f shell has several states in r²SCAN, and a calculation can end in one that is up to 0.1 eV per atom above the lowest, with another gap and another ranking of the magnetic orders.", "The ground state's moments on neptunium are the spins alone, without the orbital moments that spin–orbit coupling brings. The real moments on neptunium, and their order, may be quite different, or they may vanish.", "r²SCAN puts the filled 5f levels of neptunium too high and the empty ones too low, so the real gap may be much wider than r²SCAN's.", "The ground state's two gaps alone don't show whether spin–orbit coupling has inverted the bands.", "With spin–orbit coupling a gap in r²SCAN is usually too narrow, unless the bands are inverted, so it needn't be nearer the real one than the gap without.", "r²SCAN can choose the wrong magnetic order, or give one to a crystal that really has none."], "values": {"filled_shells": {"Ba 5p": {"electrons_per_atom": 5.9, "centre_eV": -12.68, "lower_mark_eV": -13.9, "upper_mark_eV": -10.4}, "Np 6d": {"electrons_per_atom": 1.9, "centre_eV": -2.92, "lower_mark_eV": -4.6, "upper_mark_eV": -1.7}, "Np 5f": {"electrons_per_atom": 3.8, "centre_eV": -1.18, "lower_mark_eV": -2.6, "upper_mark_eV": -0.1}, "N 2p": {"electrons_per_atom": 4.2, "centre_eV": -2.31, "lower_mark_eV": -3.5, "upper_mark_eV": -1.1}}, "shares_within_0.3_eV_of_the_valence_band_top_percent": {"Np 5f": 75, "N 2p": 16, "Sr 4d": 3, "Np 6d": 2, "Ba 5d": 1, "the rest": 2}, "shares_within_0.3_eV_of_the_conduction_band_bottom_percent": {"Sr 4d": 41, "Ba 5d": 23, "Np 5f": 16, "Np 6d": 14, "N 2p": 3, "the rest": 4}, "shares_of_the_highest_filled_state_percent": {"Np 5f": 81, "N 2p": 15, "Np 6d": 2, "Ba 5d": 1, "the rest": 1}, "shares_of_the_lowest_empty_state_percent": {"Sr 4d": 42, "Ba 5d": 25, "Np 6d": 20, "Np 5f": 8, "N 2p": 3, "the rest": 3}}, "structure": {"cell": {"a": 15.796, "b": 3.72, "c": 7.459, "beta": 102.51}, "sites": [["Ba", "2a", 0, 0, 0], ["Sr", "2c", 0, 0, 0.5], ["Sr", "4i", 0.3302, 0, 0.1585], ["Np", "4i", 0.3269, 0, 0.6645], ["N", "4i", 0.1735, 0, 0.1304], ["N", "4i", 0.1912, 0, 0.5912], ["N", "4i", 0.4581, 0, 0.7092]], "relaxed_in": "r²SCAN", "starting_structure": "a calculated one from the Alexandria database"}, "ground_state": {"method": "r²SCAN", "program": "our DFT code", "energy_above_hull_meV_per_atom": 47, "magnetic_order": "antiferromagnetic"}, "notes_on_the_results": {"notes": ["The highest energy at which Ba 5p holds most of the states is −12.54 eV, with no empty range between that and the next filled states."]}, "run_times": {"this_property": ["Our DFT code, r²SCAN single point with density of states, 2 runs (12 atoms, 256 k-points, 1,800-point k-mesh for the density of states, spin-polarised): 5.5 to 8.5 min each on 16 vCPUs (Intel Xeon).", "Of these, the runs added for the analysis of the shells (methods run: r²SCAN) used 2.3 vCPU-hours.", "Of these, the runs added for the analysis of the band edges (methods run: r²SCAN) used 88 vCPU-minutes.", "A calculation may also rest on runs that weren't added for it."]}}